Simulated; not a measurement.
{"formula": "Hf2TiS6", "space_group": "C2/m", "property": "point defect", "of": {"defect": "Hf vacancy"}, "method": {"name": "HSE06 supercell at one k-point, with the atoms held where r²SCAN+rVV10 left them after a search in PBEsol, and corrected for its size", "program": "VASP 6.6.1, with our DFT code for the band gap and the permittivities, and pydefect 0.10.1 for the correction"}, "notes": ["Charges from +4 to −4 were calculated, in a supercell of 54 atoms whose images lie 10.7 Å apart. There, at one mean-value k-point, away from Γ, VASP relaxed 69 defect structures with PBEsol, and then, with r²SCAN+rVV10, the best at each charge that the defect held. A relaxation stops, often at its first step in the second functional, once it is predicted to gain under 4 meV more in the first or 8 meV in the second, and that gain is counted. One that runs out of steps may have up to 50 meV left. The size correction (after Kumagai and Oba) uses a static permittivity of 6 to over 200 by axis.", "Only the nearest neighbours are listed, so longer bonds may be left out."], "caution": "Some of these results are doubtful; see the notes after them.", "values": {"host_band_gap_eV": 1.31, "stable_charges": null, "transition_levels": [{"charges": "0/-2", "above_valence_band_eV": 0.96, "below_conduction_band_eV": 0.35}, {"charges": "-2/-4", "above_valence_band_eV": 1.31, "below_conduction_band_eV": 0.0}]}, "structure": {"cell": {"a": 13.21, "b": 3.564, "c": 8.495, "beta": 105.65}, "sites": [["Hf", "4i", 0.3342, 0, 0.6719], ["Ti", "2a", 0, 0, 0], ["S", "4i", 0.0262, 0, 0.2949], ["S", "4i", 0.306, 0, 0.3623], ["S", "4i", 0.3689, 0, 0.9778]], "relaxed_in": "r²SCAN+rVV10", "starting_structure": "a calculated one from the Alexandria database"}, "ground_state": {"method": "r²SCAN+rVV10", "program": "our DFT code", "energy_above_hull_meV_per_atom": 14, "magnetic_order": "none"}, "notes_on_the_results": {"notes": ["VASP then ran HSE06 on nine of the defect's structures and on the perfect cell, with the atoms held. Those are the states that were stable in r²SCAN or might become so, and the hybrid hasn't tested any other charge. The valence-band top is the perfect cell's highest level, moved by r²SCAN's step from its k-point to the true top, and the gap of 1.3 eV is HSE06's by our DFT code. These values leave out spin–orbit coupling, which hardly changes the ground state's gap.", "The study in r²SCAN has these doubts. The charge +3 may be stable, since it gives way only to a state with a further hole in a wide orbital, which so small a cell favours. So its energy and levels aren't settled. That charge may be the lowest in mid-gap, so the energy there isn't settled. Whether a charge more positive than −3 is stable isn't known, since that turns on an energy that this method can't give. The hybrid ran only on its structures, so a level beside a charge of +3 isn't settled here either.", "A carrier is widely spread in the hybrid. In so small a cell its exchange with itself and the size correction then make its level too deep, so that isn't settled.", "A charge of +4 isn't counted, since its last carriers are probably the band's own, which only so small a cell holds near the defect.", "As the Fermi level rises through the gap, the defect's charge seems to go from +4 to 0, then −2, then −4. (+4/0) isn't settled, and came out 0.32 eV above the valence-band top and 0.99 eV below the conduction-band bottom. It takes more than one electron at once (negative U), and there the charge +3 lies 0.35 eV higher, +2 lies 0.04 eV higher and +1 lies 0.30 eV higher. (0/−2) lies 0.96 eV above the valence-band top and 0.35 eV below the conduction-band bottom. It takes more than one electron at once (negative U), and there the charge −1 lies 0.50 eV higher. (−2/−4) lies 1.31 eV above the valence-band top and 0.00 eV below the conduction-band bottom. It takes more than one electron at once (negative U), and there the charge −3 lies 0.74 eV higher.", "Counting from the valence-band top, the study from r²SCAN+rVV10's energies, in the same gap, has (+4/0) at 0.21 eV; (0/−2) at 0.81 eV; (−2/−4) unsettled at 0.89 eV. Not all of that study's levels are settled.", "At a charge of −4, its 6 nearest S (at first 2.51 to 2.56 Å away) move about 0.05 Å outwards. At a charge of −2, its 6 nearest S (at first 2.51 to 2.56 Å away) move by up to 0.2 Å outwards and 0.6 Å inwards, and two S have formed a bond of 2.08 Å. At a charge of 0, one S atom nearby moves 2.0 Å, into the empty site, and then has 2 S at 2.12 Å. At a charge of +4, one S atom nearby moves 1.5 Å towards the site, and then has 2 S at 2.03 to 2.10 Å, while 3 other S atoms move 0.8 to 1.1 Å, and 5 atoms have between them formed 3 S–S bonds of 2.03 to 2.12 Å.", "At a charge of +4 a carrier has a wide orbital, which in so small a cell gains up to 0.11 eV too much by exchange with itself, so it may be bound that much less.", "At a charge of −2 or above, the vacancy's holes can bond the anions around it in many ways. So further starting structures brought those anions together, or moved one towards the empty site. The most promising new structures, if any, were also relaxed in r²SCAN+rVV10, and count where it finds them clearly lower. A still lower one isn't ruled out. That near the conduction-band bottom, and at so high a charge, (−2/−4) may not lie in the gap at all, given the error of the correction for the cell's size. Not every starting structure settled in the search for a distortion that traps a hole at a charge of −4, so a lower state at a charge of −3 may have been missed.", "The remaining notes are on the crystal's structure and ground state.", "At its size, the gap in r²SCAN+rVV10 is typically 20 to 40% too narrow, by our tests, and can be under half the real one."], "on_the_method": {"known_error": "This sort of defect wasn't checked systematically, but donors' levels deeper than 0.1 eV were 0.3 eV from measured ones on average, and anion vacancies' 0.5 eV."}}, "run_times": {"this_property": ["Our DFT code, r²SCAN single point, 2 runs (9 atoms): 7 s (60 k-points) and 16 s (225 k-points) on 4 vCPUs (AMD EPYC).", "Our DFT code, r²SCAN single point with band energies (9 atoms, 120 k-points, bands at 206 k-points): 10 s on 16 vCPUs (AMD EPYC).", "Our DFT code, r²SCAN single point with band energies (9 atoms, 120 k-points, bands at 52 k-points): 15 s on 4 vCPUs (AMD EPYC).", "Our DFT code, HSE06 single point with band energies (9 atoms, 96 k-points, bands at 8 k-points): 60 min on 16 vCPUs (AMD EPYC).", "Our DFT code, r²SCAN single point with band energies (9 atoms, 135 k-points, bands at 4 k-points): 9 s on 4 vCPUs (AMD EPYC).", "Our DFT code, r²SCAN DFPT Γ-point phonons, permittivity and Born charges with their ground state (9 atoms, 225 k-points, further k-points of its own for the field's response): 67 s on 16 vCPUs (AMD EPYC).", "Our DFT code, r²SCAN DFPT Γ-point phonons with their ground state (9 atoms, 960 k-points): 1.7 min on 16 vCPUs (AMD EPYC).", "pydefect, finite-size charge corrections, 73 runs: 2 to 5 s each on 4 vCPUs, summing to 4.3 min.", "Its runs, timed or not, include those on the perfect crystal, and the semilocal search for the defect's structures."]}}